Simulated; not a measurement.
{"material": "Ga0.75Sc0.25N with Y on 4.17% of the cation sites, stress-free", "series": ["Wurtzites with 2 Y on cation sites, in a cell of 48 formula units, stress-free: the host changes", "Ga0.75Sc0.25N with 2 X on cation sites, in a cell of 48 formula units, stress-free: the element X changes", "Ga0.75Sc0.25N with n Y on cation sites, in a cell of 48 formula units, stress-free: the number n changes"], "method": "Plane-wave PAW DFT in our DFT code, with static nuclei, in a neutral periodic cell of 48 formula units, Ga34Sc12Y2N48. Structures were searched with the learned potential PET-MAD, which also proposed the steps, and relaxed on r²SCAN+rVV10's forces at the k-point (¼, ¼, ¼). Values in r²SCAN, PBEsol and LDA are each relaxed again in that functional, on its own lattice, and HSE06's are single points on the r²SCAN+rVV10 structures. Energies, gaps and charges are taken on four k-points that include Γ, after a search for lower electronic states, which also tries spin in the main method, and in the others if the gap is narrow. A gap is between the last filled and the first empty level there, a defect's included. The smooth cutoff is centred at 570 eV, or 510 eV in HSE06. The cell's size and c/a are free, and it keeps its hexagonal shape. The cations are in one fixed quasi-random arrangement. Coordinations are Hoppe's effective ones, with their weighted bond lengths. The dopants' and vacancies' sites aren't searched again in the reversed state, so it can differ in energy. Uniform reversal is a climbing elastic band on which the columns of atoms along c are held in step. The atoms are otherwise free. A barrier is its top over the starting state. That top wasn't tested for a second unstable direction, so a lower way may lie beside it. The polarisation is half the charge that a reversal moves along c, by Berry phases. Those phases, and the images' and the reversed state's energies, are at (¼, ¼, ¼). The steepest slope is the field along c at which the band's own path would run downhill throughout. Nothing is relaxed in a field, so it only estimates the intrinsic coercive field. Real films switch by nuclei and moving walls, at lower fields. The free path holds no atoms, and its barrier depends on the cell's size. It was searched with PET-MAD, on which its way between the saddles rests. The other methods have only the saddle that is highest in the main one.", "known_errors": ["The checks against measurements give mean differences, for r²SCAN+rVV10 unless another method is named. Our marks were set beforehand. A value's is in brackets, and changes between compositions or stresses have to be within 50% of their size, with 80% going the right way.", "The polarisation, against the remanent one of AlScN, AlBN, AlYN, AlGdN, GaScN and ZnMgO films: 7% off on 15 values (mark 10%); the changes are 37% off; 6 of 6 go the right way. This met our marks.", "The steepest slope of a uniform reversal's energy against its polarisation, in stress-free cells, against alloy films' coercive fields: 4.0 times as large on 9 values (mark 50%). This missed our marks. In clamped AlScN it's 6 times. Films switch by nuclei and moving walls.", "That slope's relative changes, against those of coercive fields: the changes are 39% off; 12 of 14 go the right way. This met our marks.", "Barriers have no measured values. Other dopants weren't checked, nor the effects of vacancies.", "VASP's r²SCAN+rVV10 differs by 1% on 6 barriers (of 228 meV per formula unit on average).", "In undoped crystals, on 24 barriers (of 409 meV per formula unit on average), the differences from the RPA are 3% for r²SCAN+rVV10, 4% for r²SCAN, 8% for PBEsol, 4% for LDA and 2% for HSE06.", "The free path is searched twice, the second time harder, and the lower sound one is kept. ", "Our DFT code warns that the Berry phases' mesh is coarse, but 2×2×4 k-points changed 7 polarisations by 0.2% at most.", "Another quasi-random arrangement of the dopants changed 12 uniform barriers by 4% on average, and 19 meV per formula unit at most."], "starting_state": {"r²SCAN+rVV10": {"a_A": 3.296, "c_A": 5.201, "c_over_a": 1.578, "mean_u": 0.3857, "least_and_most_buckling_of_a_column_A": [0.38, 0.67], "volume_per_cation_site_A3": 24.47, "by_element": {"Ga": {"coordination": 4.0, "bond_A": 1.958, "bader_charge_e": 1.64}, "Sc": {"coordination": 4.0, "bond_A": 2.08, "bader_charge_e": 1.89}, "Y": {"coordination": 4.0, "bond_A": 2.207, "bader_charge_e": 1.99}, "N": {"coordination": 3.9, "bond_A": 1.987, "bader_charge_e": -1.72}}}, "gap_eV": {"r²SCAN+rVV10": 2.79, "HSE06": 3.6}}, "uniform_reversal": {"by the layered hexagonal structure": {"motion": "Each buckled layer flattens, and buckles the other way.", "barrier_meV_per_formula_unit": {"r²SCAN+rVV10": 243.5, "r²SCAN": 254.0, "PBEsol": 221.7, "LDA": 224.7, "HSE06": 251.0}, "polarisation_uC_per_cm2": {"r²SCAN+rVV10": 117.4, "r²SCAN": 117.3, "PBEsol": 117.5, "LDA": 119.4}, "steepest_slope_as_a_field_there_and_back_MV_per_cm": {"r²SCAN+rVV10": [23.5, 23.4], "r²SCAN": [24.6, 24.4], "PBEsol": [21.3, 21.3], "LDA": [22.0, 21.8]}, "reversed_state's_energy_meV_per_formula_unit": {"r²SCAN+rVV10": 4.2, "r²SCAN": 3.9, "PBEsol": 3.4, "LDA": 4.0}, "r²SCAN+rVV10": {"anions'_mean_travel_against_the_cations_A": 1.193, "effective_charge_of_an_anion_over_that_travel_e": -3.0, "images": {"charge_switched_uC_per_cm2": [0.0, 6.6, 16.2, 29.8, 50.4, 80.4, 118.1, 155.6, 185.3, 205.7, 219.2, 228.5, 234.8], "energy_meV_per_formula_unit": [0.0, 10.4, 41.6, 90.1, 151.9, 214.2, 243.2, 214.4, 153.3, 92.6, 44.9, 14.4, 4.2], "largest_force_left_eV_per_A": 0.04}}, "top": {"r²SCAN+rVV10": {"a_A": 3.443, "c_A": 4.588, "c_over_a": 1.332, "mean_u": 0.5009, "least_and_most_buckling_of_a_column_A": [-0.01, 0.0], "volume_per_cation_site_A3": 23.55, "by_element": {"Ga": {"coordination": 3.9, "bond_A": 1.991, "bader_charge_e": 1.67}, "Sc": {"coordination": 4.6, "bond_A": 2.123, "bader_charge_e": 1.9}, "Y": {"coordination": 4.8, "bond_A": 2.231, "bader_charge_e": 1.99}, "N": {"coordination": 4.0, "bond_A": 2.028, "bader_charge_e": -1.74}}}, "gap_eV": {"r²SCAN+rVV10": 1.87, "HSE06": 2.63}}}}, "lowest_free_path_found": {"search": "PET-MAD relaxed 10 paths, towards 1 reversed state. The one that was kept, by its r²SCAN+rVV10 top, began as the route by the layered hexagonal structure, taken by single columns. It has 20 high summits in PET-MAD, of which r²SCAN+rVV10 refined 2.", "barrier_meV_per_formula_unit": {"r²SCAN+rVV10": 86.4, "r²SCAN": 82.1, "PBEsol": 79.8, "LDA": 85.0, "HSE06": 79.3}, "r²SCAN+rVV10": {"barrier_eV_per_cell": 4.15, "barrier_over_the_lowest_uniform_one": 0.35, "columns_at_the_top": {"under a fifth of the way": 7, "on their way": 1, "over four fifths of the way": 16}}, "top": {"r²SCAN+rVV10": {"a_A": 3.317, "c_A": 5.227, "c_over_a": 1.576, "mean_u": 0.5435, "least_and_most_buckling_of_a_column_A": [-0.68, 0.66], "volume_per_cation_site_A3": 24.91, "by_element": {"Ga": {"coordination": 3.9, "bond_A": 1.954, "bader_charge_e": 1.64}, "Sc": {"coordination": 4.0, "bond_A": 2.082, "bader_charge_e": 1.9}, "Y": {"coordination": 4.0, "bond_A": 2.206, "bader_charge_e": 2.0}, "N": {"coordination": 3.8, "bond_A": 1.984, "bader_charge_e": -1.72}}}, "gap_eV": {"r²SCAN+rVV10": 2.42, "HSE06": 3.21}}}, "changes": {"from": "GaN with Sc on 25% of the cation sites, stress-free", "the barrier to uniform reversal by the layered hexagonal structure, in meV per formula unit": {"r²SCAN+rVV10": -24.7, "r²SCAN": -24.8, "PBEsol": -26.6, "LDA": -27.4, "HSE06": -25.1, "methods_agree_on_the_sign": "yes"}, "the barrier on the lowest free path found, in meV per formula unit": {"r²SCAN+rVV10": -9.0, "r²SCAN": -8.6, "PBEsol": -8.9, "LDA": -9.4, "HSE06": -8.8, "methods_agree_on_the_sign": "yes"}, "the polarisation that reverses by the layered hexagonal structure, in μC/cm²": {"r²SCAN+rVV10": -4.0, "r²SCAN": -3.8, "PBEsol": -4.0, "LDA": -4.3, "methods_agree_on_the_sign": "yes"}}, "r²SCAN+rVV10_structure_at_the_top_by_the_layered_hexagonal_structure": {"cell_A": [[10.33, 0.0, 0.0], [0.0, 11.928, 0.0], [0.0, 0.0, 9.175]], "fractional_positions": {"Ga": "0.9977 0.0038 0.9707; 0.1606 0.2516 0.9670; 0.0020 0.1625 0.2243; 0.1691 0.4056 0.2209; 0.9971 0.9986 0.4712; 0.1598 0.2484 0.4746; 0.9967 0.1614 0.7182; 0.1620 0.4178 0.7199; 0.0007 0.4972 0.9753; 0.1657 0.9246 0.2194; 0.9982 0.4959 0.4680; 0.1666 0.7542 0.4734; 0.0003 0.6706 0.7201; 0.1636 0.9204 0.7206; 0.3323 0.1706 0.2206; 0.4974 0.4117 0.2237; 0.5060 0.2480 0.4751; 0.3322 0.4980 0.9695; 0.5029 0.7470 0.9683; 0.5006 0.9214 0.2188; 0.5033 0.7537 0.4729; 0.5021 0.9173 0.7232; 0.8370 0.2458 0.9745; 0.6667 0.1615 0.2207; 0.6691 0.9978 0.4717; 0.8318 0.2413 0.4692; 0.6697 0.1572 0.7244; 0.6648 0.5060 0.9773; 0.8337 0.7502 0.9705; 0.8343 0.9238 0.2235; 0.6666 0.5013 0.4660; 0.8320 0.7545 0.4732; 0.6714 0.6766 0.7185; 0.8367 0.9172 0.7199", "Sc": "0.1633 0.7555 0.9637; 0.3307 0.0019 0.9710; 0.5052 0.2527 0.9750; 0.3344 0.0001 0.4695; 0.3299 0.1733 0.7200; 0.5040 0.4193 0.7205; 0.3371 0.6683 0.2197; 0.3283 0.4927 0.4682; 0.3363 0.6680 0.7181; 0.6724 0.9940 0.9715; 0.8303 0.4058 0.2223; 0.6625 0.6727 0.2247", "Y": "0.0002 0.6673 0.2266; 0.8342 0.4147 0.7216", "N": "0.9999 0.0008 0.2224; 0.1667 0.2438 0.2218; 0.9997 0.1621 0.4680; 0.1538 0.4091 0.4713; 0.0008 0.0001 0.7202; 0.1490 0.2551 0.7209; 0.9992 0.1675 0.9752; 0.1666 0.4166 0.9706; 0.0086 0.4828 0.2209; 0.1768 0.7659 0.2144; 0.0012 0.6660 0.4795; 0.1577 0.9152 0.4705; 0.0127 0.5108 0.7227; 0.1615 0.7578 0.7247; 0.9911 0.6617 0.9671; 0.1568 0.9265 0.9706; 0.3342 0.0067 0.2225; 0.5003 0.2468 0.2221; 0.3331 0.1770 0.4774; 0.5095 0.4110 0.4745; 0.3334 0.9961 0.7201; 0.5144 0.2444 0.7280; 0.3250 0.1756 0.9644; 0.5003 0.4257 0.9702; 0.3317 0.4880 0.2261; 0.4980 0.7631 0.2238; 0.3331 0.6728 0.4714; 0.5092 0.9154 0.4709; 0.3251 0.4943 0.7132; 0.5102 0.7569 0.7185; 0.3395 0.6618 0.9684; 0.4985 0.9068 0.9719; 0.6665 0.9996 0.2209; 0.8337 0.2345 0.2291; 0.6651 0.1612 0.4678; 0.8306 0.4141 0.4661; 0.6679 0.9954 0.7233; 0.8320 0.2294 0.7156; 0.6786 0.1668 0.9779; 0.8317 0.4133 0.9785; 0.6552 0.4961 0.2207; 0.8255 0.7670 0.2288; 0.6673 0.6671 0.4702; 0.8333 0.9192 0.4762; 0.6616 0.5199 0.7235; 0.8364 0.7539 0.7151; 0.6697 0.6701 0.9739; 0.8450 0.9109 0.9681"}}, "run_times": ["one route's r²SCAN+rVV10 relaxations and elastic bands in our DFT code, with starts and steps from PET-MAD (96 atoms): 715 s on 8 vCPUs (AMD EPYC).", "a search for paths with PET-MAD, and its r²SCAN+rVV10 saddles in our DFT code, 2 runs (96 atoms): 3,641 to 15,631 s each on 8 vCPUs (AMD EPYC, Intel Xeon).", "r²SCAN+rVV10 single points in our DFT code, with a search for lower electronic states and Bader charges (96 atoms): 1,268 s on 8 vCPUs (Intel Xeon).", "the phases, bands and saddle relaxed again in r²SCAN, in our DFT code, with steps from PET-MAD (96 atoms): 1,232 s on 8 vCPUs (Intel Xeon).", "r²SCAN single points in our DFT code, with a search for lower electronic states (96 atoms): 633 s on 8 vCPUs (Intel Xeon).", "the phases, bands and saddle relaxed again in PBEsol, in our DFT code, with steps from PET-MAD (96 atoms): 365 s on 8 vCPUs (AMD EPYC).", "PBEsol single points in our DFT code, with a search for lower electronic states (96 atoms): 143 s on 8 vCPUs (AMD EPYC).", "the phases, bands and saddle relaxed again in LDA, in our DFT code, with steps from PET-MAD (96 atoms): 527 s on 8 vCPUs (AMD EPYC).", "LDA single points in our DFT code, with a search for lower electronic states (96 atoms): 255 s on 8 vCPUs (Intel Xeon).", "HSE06 single points in our DFT code, with a search for lower electronic states (96 atoms): 1,080 s on 16 vCPUs (AMD EPYC 9R45).", "r²SCAN+rVV10 single points in our DFT code, with a search for lower electronic states and Berry phases (96 atoms): 364 s on 16 vCPUs (Intel Xeon 6975P-C).", "r²SCAN single points in our DFT code, with a search for lower electronic states and Berry phases (96 atoms): 731 s on 8 vCPUs (Intel Xeon).", "PBEsol single points in our DFT code, with a search for lower electronic states and Berry phases (96 atoms): 141 s on 8 vCPUs (AMD EPYC).", "LDA single points in our DFT code, with a search for lower electronic states and Berry phases (96 atoms): 176 s on 8 vCPUs (Intel Xeon)."]}